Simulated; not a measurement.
{"formula": "Sr2Zn3Ge", "space_group": "Pmm2", "property": "Bader charges", "method": {"name": "r²SCAN, with Bader's analysis of the density", "program": "our DFT code", "known_error": "In our tests on over 100 crystals, our DFT code's and VASP's mean charges of an element differed by 0.01 e in the median, and by about 0.3 e at most, in perchlorates, where our DFT code's match a calculation with all the electrons."}, "notes": ["Sites are numbered by element in the order of the structure's list, and are given only where an element's atoms differ by 0.05 e or more.", "A Bader charge is not an oxidation state: in a salt it's usually smaller, and in an alloy it also counts how the atoms share the space.", "Our own script averages the atoms' charges, and gives any maximum of the density on a bond between two like atoms of a non-metal or metalloid to those atoms.", "Electrons between the atoms, as in an electride, count as an atom's unless the density has a maximum there."], "values": {"mean_charges_e": {"Sr": 1.38, "Zn": -0.52, "Ge": -1.2}, "charges_of_unlike_sites_e": {"Zn1": -0.41, "Zn2": -0.65, "Zn3": -0.49}, "mean_basin_volumes_Å3": {"Sr": 20.7, "Zn": 25.8, "Ge": 31.2}}, "structure": {"cell": {"a": 4.313, "b": 4.536, "c": 7.672}, "sites": [["Sr", "1a", 0, 0, 0], ["Sr", "1c", 0.5, 0, 0.4824], ["Zn", "1b", 0, 0.5, 0.3207], ["Zn", "1b", 0, 0.5, 0.6526], ["Zn", "1d", 0.5, 0.5, 0.8296], ["Ge", "1d", 0.5, 0.5, 0.1565]], "relaxed_in": "r²SCAN", "starting_structure": "a calculated one from the Alexandria database"}, "ground_state": {"method": "r²SCAN", "program": "our DFT code", "energy_above_hull_meV_per_atom": 36, "magnetic_order": "none"}, "run_times": {"this_property": ["Our DFT code, r²SCAN single point with Bader charges (6 atoms, 630 k-points): 31 s on 4 vCPUs (AMD EPYC)."]}}